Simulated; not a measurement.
{"formula": "CoSbF5", "space_group": "C2/c", "property": "band gap", "method": {"name": "HSE06, without phonons or spin–orbit coupling, but for the values that name the coupling", "program": "dft", "known_error": "In our tests on 44 magnetic insulators of 3d metals, HSE06 missed the measured gap, mostly an edge of absorption, by 0.7 eV on average, and was usually too wide."}, "notes": ["Excitations within a partly filled d shell can absorb light far below this gap.", "That is with the moments along c, and is only an estimate, since a magnet's band edges may be other states in the two methods.", "Coordinates of k are in the reciprocal axes of the conventional cell.", "The remaining notes are on the crystal's structure and ground state.", "r²SCAN+U can choose the wrong magnetic order, or give one to a crystal that really has none."], "values": {"band_gap_eV": 4.65, "gap_type": "indirect, but nearly direct", "least_direct_gap_eV": 4.67, "least_direct_gap_at": "zone-boundary point k = (0.5, 0.5, 0)", "band_gap_with_spin_orbit_eV": 4.61, "sizes_of_the_largest_moments_within_atomic_spheres_μB": {"Co": 2.62}}, "structure": {"cell": {"a": 6.971, "b": 7.317, "c": 7.425, "beta": 98.25}, "sites": [["Co", "4a", 0, 0, 0], ["Sb", "4e", 0, 0.455, 0.25], ["F", "4e", 0, 0.9097, 0.25], ["F", "8f", 0.1166, 0.25, 0.1313], ["F", "8f", 0.2137, 0.4264, 0.4847]], "relaxed_in": "r²SCAN+U (U = 2.3 eV on Co)", "starting_structure": "a calculated one from the Alexandria database"}, "ground_state": {"method": "r²SCAN+U", "program": "dft", "energy_above_hull_meV_per_atom": 68, "band_gap_eV": 3.79, "band_gap_with_spin_orbit_eV": 3.75, "magnetic_order": "antiferromagnetic"}, "notes_on_the_results": {"notes": ["The gap with spin–orbit coupling is HSE06's, less the 0.04 eV that the coupling takes from the gap in r²SCAN+U on this structure."]}, "run_times": {"this_property": ["HSE06 single point with band energies (14 atoms, 30 k-points, bands at 4 k-points, spin-polarised): 48 s on 16 vCPUs (AMD EPYC)."]}}